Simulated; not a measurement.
{"series": "Ions by the loss of NMe2 from TiCl₄₋ₙ(NMe2)ₙ, in the gas", "what_changes": "the number of Cl ligands that NMe2 replaces, n", "about": "These values are gathered from the members' own records, and the series may have further members that aren't given here. A pair of members is compared in the methods that have both. The methods disagree on it if two put it in opposite orders, each by more than any stated margin, and it's otherwise too close to tell if one is within that margin. Signs are counted likewise. A percentage is null where the mean size is within the margin. Agreement between methods doesn't show that they're right.", "quantities": [{"quantity": "the threshold at 0 K of dissociative attachment, with the electron on what is lost, in eV", "methods_and_checks": ["A threshold is the least energy that an electron has to bring for the parts at rest, with no barrier or resonance calculated, and a negative one means that the step gives out energy. Single points in PySCF, in a triple-zeta basis with diffuse functions (quadruple zeta for CCSD(T)), on ωB97X-D3(BJ) structures, with a shared spin–orbit shift and, unless the value is vertical, zero-point energy. A member may never have been made. Each ion has the lowest form that any start reached. Other isomers weren't searched for, and may lie lower. Thresholds of attachment aren't checked against measurements."], "members": [{"member": "e⁻ + TiCl3(NMe2) → TiCl3 + NMe2⁻", "note": "ωB97M-V is 0.49 eV from CCSD(T) for this value, so the main value is unsure.", "ωB97M-V": 2.43, "PBE0-D3(BJ)": 2.59, "r²SCAN-D4": 2.78, "B2GP-PLYP-D3(BJ)": 2.92, "CCSD(T)": 2.92}, {"member": "e⁻ + TiCl2(NMe2)2 → TiCl2(NMe2) + NMe2⁻", "ωB97M-V": 2.5, "PBE0-D3(BJ)": 2.64, "r²SCAN-D4": 2.79, "B2GP-PLYP-D3(BJ)": 2.96}, {"member": "e⁻ + Ti(NMe2)4 → Ti(NMe2)3 + NMe2⁻", "ωB97M-V": 2.79, "PBE0-D3(BJ)": 2.86, "r²SCAN-D4": 2.93, "B2GP-PLYP-D3(BJ)": 3.17}], "agreement": {"margin": 0.05, "all methods": {"on_each_member's_sign": {"agree": 3, "disagree": 0}, "on_each_pair's_order": {"agree": 2, "disagree": 0, "too_close_to_tell": 1}}, "PBE0-D3(BJ) against ωB97M-V": {"on_each_member's_sign": {"agree": 3, "disagree": 0}, "on_each_pair's_order": {"agree": 2, "disagree": 0, "too_close_to_tell": 1}, "mean_difference": 0.123, "mean_absolute_difference_as_percent_of_the_mean_size": 4.8, "mean_absolute_difference_in_changes_between_members_as_percent_of_their_mean_size": 25.0}, "r²SCAN-D4 against ωB97M-V": {"on_each_member's_sign": {"agree": 3, "disagree": 0}, "on_each_pair's_order": {"agree": 2, "disagree": 0, "too_close_to_tell": 1}, "mean_difference": 0.26, "mean_absolute_difference_as_percent_of_the_mean_size": 10.1, "mean_absolute_difference_in_changes_between_members_as_percent_of_their_mean_size": 58.3}, "B2GP-PLYP-D3(BJ) against ωB97M-V": {"on_each_member's_sign": {"agree": 3, "disagree": 0}, "on_each_pair's_order": {"agree": 2, "disagree": 0, "too_close_to_tell": 1}, "mean_difference": 0.443, "mean_absolute_difference_as_percent_of_the_mean_size": 17.2, "mean_absolute_difference_in_changes_between_members_as_percent_of_their_mean_size": 30.6}}}, {"quantity": "the threshold at 0 K of dissociative ionisation, in eV", "methods_and_checks": ["A threshold is the least energy that an electron has to bring for the parts at rest, with no barrier or resonance calculated, and a negative one means that the step gives out energy. Single points in PySCF, in a triple-zeta basis with diffuse functions (quadruple zeta for CCSD(T)), on ωB97X-D3(BJ) structures, with a shared spin–orbit shift and, unless the value is vertical, zero-point energy. A member may never have been made. Each ion has the lowest form that any start reached. Other isomers weren't searched for, and may lie lower. The check that follows covers only the members that are marked as within it. On 16 measured thresholds of dissociative ionisation (of halomethanes, three hydrides and three carbonyls), ωB97M-V is off by a mean of 0.25 eV (2.1%), which passes the limit of 3% that was set beforehand, as do its trends."], "members": [{"member": "e⁻ + TiCl3(NMe2) → TiCl3⁺ + NMe2 + 2 e⁻", "ωB97M-V": 12.07, "PBE0-D3(BJ)": 11.97, "r²SCAN-D4": 11.85, "B2GP-PLYP-D3(BJ)": 12.15, "CCSD(T)": 12.28}, {"member": "e⁻ + TiCl2(NMe2)2 → TiCl2(NMe2)⁺ + NMe2 + 2 e⁻", "ωB97M-V": 10.75, "PBE0-D3(BJ)": 10.65, "r²SCAN-D4": 10.56, "B2GP-PLYP-D3(BJ)": 10.77}, {"member": "e⁻ + Ti(NMe2)4 → Ti(NMe2)3⁺ + NMe2 + 2 e⁻", "ωB97M-V": 9.01, "PBE0-D3(BJ)": 8.86, "r²SCAN-D4": 8.73, "B2GP-PLYP-D3(BJ)": 8.93}], "agreement": {"margin": 0.05, "all methods": {"on_each_member's_sign": {"agree": 3, "disagree": 0}, "on_each_pair's_order": {"agree": 3, "disagree": 0}}, "PBE0-D3(BJ) against ωB97M-V": {"on_each_member's_sign": {"agree": 3, "disagree": 0}, "on_each_pair's_order": {"agree": 3, "disagree": 0}, "mean_difference": -0.117, "mean_absolute_difference_as_percent_of_the_mean_size": 1.1, "mean_absolute_difference_in_changes_between_members_as_percent_of_their_mean_size": 1.6}, "r²SCAN-D4 against ωB97M-V": {"on_each_member's_sign": {"agree": 3, "disagree": 0}, "on_each_pair's_order": {"agree": 3, "disagree": 0}, "mean_difference": -0.23, "mean_absolute_difference_as_percent_of_the_mean_size": 2.2, "mean_absolute_difference_in_changes_between_members_as_percent_of_their_mean_size": 2.9}, "B2GP-PLYP-D3(BJ) against ωB97M-V": {"on_each_member's_sign": {"agree": 3, "disagree": 0}, "on_each_pair's_order": {"agree": 3, "disagree": 0}, "mean_difference": 0.00667, "mean_absolute_difference_as_percent_of_the_mean_size": 0.6, "mean_absolute_difference_in_changes_between_members_as_percent_of_their_mean_size": 5.2}}}, {"quantity": "the threshold at 0 K of dissociative attachment, with the electron on what remains, in eV", "methods_and_checks": ["A threshold is the least energy that an electron has to bring for the parts at rest, with no barrier or resonance calculated, and a negative one means that the step gives out energy. Single points in PySCF, in a triple-zeta basis with diffuse functions (quadruple zeta for CCSD(T)), on ωB97X-D3(BJ) structures, with a shared spin–orbit shift and, unless the value is vertical, zero-point energy. A member may never have been made. Each ion has the lowest form that any start reached. Other isomers weren't searched for, and may lie lower. Thresholds of attachment aren't checked against measurements."], "members": [{"member": "e⁻ + TiCl3(NMe2) → TiCl3⁻ + NMe2", "note": "ωB97M-V is 0.76 eV from CCSD(T) for this value, so the main value is unsure. CCSD(T) is unsure, since its triples move it by 0.99 eV for this value.", "ωB97M-V": 0.71, "PBE0-D3(BJ)": 0.96, "r²SCAN-D4": 1.34, "B2GP-PLYP-D3(BJ)": 1.39, "CCSD(T)": 1.47}, {"member": "e⁻ + TiCl2(NMe2)2 → TiCl2(NMe2)⁻ + NMe2", "ωB97M-V": 1.72, "PBE0-D3(BJ)": 1.88, "r²SCAN-D4": 2.21, "B2GP-PLYP-D3(BJ)": 2.37}, {"member": "e⁻ + Ti(NMe2)4 → Ti(NMe2)3⁻ + NMe2", "note": "The singlet of Ti(NMe2)3⁻ lies too close to its triplet to be sure of its spin.", "ωB97M-V": 3.22, "PBE0-D3(BJ)": 3.18, "r²SCAN-D4": 3.32, "B2GP-PLYP-D3(BJ)": 3.68}], "agreement": {"margin": 0.05, "all methods": {"on_each_member's_sign": {"agree": 3, "disagree": 0}, "on_each_pair's_order": {"agree": 3, "disagree": 0}}, "PBE0-D3(BJ) against ωB97M-V": {"on_each_member's_sign": {"agree": 3, "disagree": 0}, "on_each_pair's_order": {"agree": 3, "disagree": 0}, "mean_difference": 0.123, "mean_absolute_difference_as_percent_of_the_mean_size": 8.0, "mean_absolute_difference_in_changes_between_members_as_percent_of_their_mean_size": 11.6}, "r²SCAN-D4 against ωB97M-V": {"on_each_member's_sign": {"agree": 3, "disagree": 0}, "on_each_pair's_order": {"agree": 3, "disagree": 0}, "mean_difference": 0.407, "mean_absolute_difference_as_percent_of_the_mean_size": 21.6, "mean_absolute_difference_in_changes_between_members_as_percent_of_their_mean_size": 21.1}, "B2GP-PLYP-D3(BJ) against ωB97M-V": {"on_each_member's_sign": {"agree": 3, "disagree": 0}, "on_each_pair's_order": {"agree": 3, "disagree": 0}, "mean_difference": 0.597, "mean_absolute_difference_as_percent_of_the_mean_size": 31.7, "mean_absolute_difference_in_changes_between_members_as_percent_of_their_mean_size": 8.8}}}]}